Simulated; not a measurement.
{"formula": "Bi2P4O13", "space_group": "C2/c", "property": "band gap", "method": {"name": "HSE06, without phonons or spin–orbit coupling, but for the values that name the coupling", "program": "dft", "known_error": "In our tests on 56 compounds of Tl, Pb or Bi, HSE06 without spin–orbit coupling missed the measured gap by 0.5 eV on average, and was usually too wide."}, "notes": ["HSE06's band edges were sought on its k-mesh, at points where the ground state's bands lie at or near their edges, and where its own levels pointed to a narrower gap. So a place that symmetry doesn't fix is usually taken from those bands, and is only rough.", "The change that spin–orbit coupling makes to the gap is from HSE06 made self-consistent with it.", "In our tests on 16 gaps under 4 eV, HSE06 with the coupling was 0.2 eV narrower than measured on average, and it can be 1 eV narrower in an ionic crystal.", "Coordinates of k are in the reciprocal axes of the conventional cell."], "values": {"band_gap_eV": 6.33, "gap_type": "indirect", "valence_top_at": "near k = (0, 0.47, 0)", "conduction_bottom_at": "near k = (0, 0.6, 0)", "least_direct_gap_eV": 6.37, "least_direct_gap_at": "near k = (0, 0.24, 0)", "band_gap_with_spin_orbit_eV": 5.32, "gap_type_with_spin_orbit": "indirect, but nearly direct", "least_direct_gap_with_spin_orbit_eV": 5.34}, "structure": {"cell": {"a": 12.035, "b": 6.906, "c": 13.291, "beta": 106.4}, "sites": [["Bi", "8f", 0.1963, -0.0003, 0.0597], ["P", "8f", 0.0105, 0.3569, 0.3632], ["P", "8f", 0.2303, 0.4942, 0.1592], ["O", "4e", 0, 0.267, 0.25], ["O", "8f", 0.0018, 0.1941, 0.4343], ["O", "8f", 0.0966, 0.4994, 0.1569], ["O", "8f", 0.112, 0.4926, 0.3935], ["O", "8f", 0.1999, 0.0061, 0.7272], ["O", "8f", 0.2476, 0.1802, 0.9025], ["O", "8f", 0.249, 0.3276, 0.5988]], "relaxed_in": "r²SCAN", "starting_structure": "a measured one from the Crystallography Open Database"}, "ground_state": {"method": "r²SCAN", "program": "dft", "energy_above_hull_meV_per_atom": 0, "band_gap_eV": 5.37, "band_gap_with_spin_orbit_eV": 4.37, "magnetic_order": "none"}, "notes_on_the_results": {"notes": ["At their nearest, the two edges' k-points lie 0.11 Å⁻¹ apart."]}, "run_times": {"this_property": ["HSE06 single point with band energies, 2 runs (38 atoms): 48 s (9 k-points, bands at 4 k-points) and 53 s (15 k-points, bands at 5 k-points) on 16 vCPUs (AMD EPYC).", "HSE06+SOC single point with band energies (38 atoms, 9 k-points, bands at 4 k-points): 3.6 min on 32 vCPUs (AMD EPYC).", "Together these used 2.4 vCPU-hours."]}}